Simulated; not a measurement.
{"formula": "ZnInAlSe4", "space_group": "I-4", "property": "band gap under pressure", "method": {"name": "r²SCAN+rVV10, from cells of slightly less and more volume with the shape and atoms relaxed, at 0 K", "program": "dft", "known_error": "In our tests of r²SCAN on nine mostly stiff crystals without moments, the gap's dE/d ln V was on average 1.0 eV from the measured one and its dE/dP 7 meV per GPa, though a soft crystal's error per GPa can be many times that."}, "notes": ["The remaining notes are on the crystal's structure and ground state.", "The gap in r²SCAN+rVV10 is typically 20 to 30% too narrow, by our tests."], "structure": {"cell": {"a": 5.599, "c": 11.249}, "sites": [["Zn", "2a", 0, 0, 0], ["In", "2c", 0, 0.5, 0.25], ["Al", "2d", 0, 0.5, 0.75], ["Se", "8g", 0.2208, 0.2523, 0.6148]], "relaxed_in": "r²SCAN+rVV10", "starting_structure": "a calculated one from the Alexandria database"}, "values": {"gap_slope_with_pressure_meV_per_GPa": 54.5, "gap_slope_with_log_volume_eV": -2.39, "least_direct_gap_slope_with_log_volume_eV": -2.39, "hydrostatic_bulk_modulus_GPa": 43.8}, "ground_state": {"method": "r²SCAN+rVV10", "program": "dft", "energy_above_hull_meV_per_atom": 1, "band_gap_eV": 1.87, "magnetic_order": "none"}, "notes_on_the_results": {"notes": ["With 2% less and more volume (steps of 0.02 in ln V), and the shape and atoms relaxed, the pressure changes by +0.91 and −0.84 GPa, which is a bulk modulus of 43.8 GPa. Each 1% of volume changes a by 0.31% and c by 0.38%.", "The r²SCAN+rVV10 gap changes by +47 meV when squeezed and by −49 meV when stretched, so dE/d ln V is −2.39 eV and dE/dP is 54.5 meV per GPa.", "The gap stays direct, so the least direct gap has nearly the same slope."]}, "run_times": {"this_property": ["r²SCAN+rVV10 relaxation in a fixed cell, 5 runs (7 atoms, 245 k-points): from 5 s (1 step) to 24 s (4 steps) on 16 vCPUs, summing to 63 s.", "r²SCAN+rVV10 single point with band energies, 3 runs (7 atoms, 4×4×4 k-mesh): from 11 s (bands at 24 k-points) to 20 s (bands at 44 k-points) on 4 vCPUs (Intel Xeon), summing to 46 s.", "Together these used 20 vCPU-minutes."]}}